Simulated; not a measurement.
{"formula": "Mg6Rh", "space_group": "Cmcm", "property": "electric field gradients and quadrupole couplings", "method": {"name": "r²SCAN", "program": "dft", "known_error": "In our tests on 74 crystals, 83 quadrupole couplings of various elements lay typically 10% from the measured ones, and within 25% four times in five, though small ones can be far off."}, "notes": ["The gradients are for atoms at rest. Vzz is the tensor's principal value of largest size. A coupling is the size of eQVzz/h, for the isotope's tabulated quadrupole moment Q (Stone, IAEA, INDC(NDS)-0833, 2021). A site's number counts its element's sites in the structure's order."], "caution": "Some of these results are doubtful; see the notes after them.", "structure": {"cell": {"a": 8.413, "b": 7.417, "c": 9.108}, "sites": [["Mg", "8e", 0.1729, 0, 0], ["Mg", "8f", 0, 0.3326, 0.0856], ["Mg", "8g", 0.1839, 0.7125, 0.25], ["Rh", "4c", 0, 0.0321, 0.25]], "relaxed_in": "r²SCAN", "starting_structure": "a calculated one from the Alexandria database"}, "values": {"sites": {"Mg1": {"Vzz_1e21_V_per_m2": -1.26, "asymmetry": 0.92, "Vzz_axis": "at 33° to its shortest bond (to Rh)", "isotope": "25Mg", "quadrupole_coupling_size_MHz": 6.06, "highest_NQR_line_MHz": 1.63}, "Mg2": {"Vzz_1e21_V_per_m2": -2.28, "asymmetry": 0.24, "Vzz_axis": "along its bonds to Mg and Rh", "isotope": "25Mg", "quadrupole_coupling_size_MHz": 11.0, "highest_NQR_line_MHz": 3.25}, "Mg3": {"Vzz_1e21_V_per_m2": -1.98, "asymmetry": 0.18, "Vzz_axis": "at 17° to its shortest bond (to Rh)", "isotope": "25Mg", "quadrupole_coupling_size_MHz": 9.52, "highest_NQR_line_MHz": 2.84}, "Rh": {"Vzz_1e21_V_per_m2": 2.85, "asymmetry": 0.64}}}, "ground_state": {"method": "r²SCAN", "program": "dft", "energy_above_hull_meV_per_atom": 38, "magnetic_order": "none"}, "notes_on_the_results": {"notes": ["At Rh, a coarser mesh of k-points may change the gradient by up to a quarter, or by 0.04 × 10²¹ V/m² where it is small.", "Where the asymmetry is near 1, Vzz's sign and axis say little."]}, "run_times": {"this_property": ["r²SCAN single point with electric field gradients, 2 runs (14 atoms): 10 s (360 k-points) and 13 s (648 k-points) on 16 vCPUs (AMD EPYC)."]}}